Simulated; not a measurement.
{"series": "RuCl4* + H* → RuCl3* + HCl* on RuAl(100)", "what_changes": "the layer that covers the face", "about": "These values are gathered from the members' own records, and the series may have further members that aren't given here. A pair of members is compared in the methods that have both. The methods disagree on it if two put it in opposite orders, each by more than any stated margin, and it's otherwise too close to tell if one is within that margin. Signs are counted likewise. A percentage is null where the mean size is within the margin. Agreement between methods doesn't show that they're right.", "quantities": [{"quantity": "the top above the reactants, in eV", "methods_and_checks": ["Plane-wave PAW DFT. rev-vdW-DF2 made the structures and vibrations, from starts that learned potentials proposed, and r²SCAN+rVV10, optB88-vdW and RPBE are single points on those structures. optB88-vdW is close kin to rev-vdW-DF2, so their agreement shows little. RPBE has no dispersion, so it binds large fragments too weakly, to the slab and to each other. A star marks what is adsorbed. Energies are electronic, with no zero-point energy unless they say so. PET-MAD ran with D3 dispersion. A covered cell keeps its whole layer, and no barrier to getting through that is counted. Against 15 barriers of small molecules on Ru, Rh, Ir and NiAl, derived from measurements (three are those of functionals that match molecular beams, one of them RPBE), the mean absolute error was 0.41 eV (46% of the mean size) in rev-vdW-DF2, 0.50 (55%) in r²SCAN+rVV10, 0.35 (39%) in optB88-vdW and 0.16 (18%) in RPBE. On average rev-vdW-DF2 put the 7 from the gas 0.56 eV (77%) too low, the 5 splittings on the surface 0.29 eV (31%) too low and the 3 recombinations 0.28 eV (22%) too high. In rev-vdW-DF2, 29 differences between them of over 0.2 eV (0.87 on average) were 58% off, and 86% had the right sign. So rev-vdW-DF2 missed our pass mark (0.2 eV and 25%, with differences under 50% off and 85% right in sign). RPBE met it. Trends between faces are barely tested. No measured case had a halogen, a precursor or a large ligand, or was on Mo or a silicide. That check is of clean faces. Among spectators only two values were checked, water's binding among O on Ru and CO's barrier to burning among O on Rh (with 0.44 of a layer, against the measured 0.5), and the mean absolute error was 0.18 eV (20% of the mean size) in rev-vdW-DF2, 0.33 (37%) in r²SCAN+rVV10, 0.18 (21%) in optB88-vdW and 0.27 (30%) in RPBE. These are too few for a pass."], "members": [{"member": "none", "note": "On the lowest proposed path DFT couldn't converge this step's saddle, so the barrier is only an estimate, which may be too high or too low.", "r²SCAN+rVV10": 2.78, "optB88-vdW": 2.75, "RPBE": 2.56}, {"member": "H*, 18 in the cell, or 16.7 a nm²", "note": "On the lowest proposed path DFT couldn't converge this step's saddle, so the barrier is only an estimate, which may be too high or too low. Its own record lists doubts. ", "r²SCAN+rVV10": 4.63, "optB88-vdW": 4.01, "RPBE": 4.05}]}]}